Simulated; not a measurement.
{"formula": "RhPtAuIn", "space_group": "F-43m", "property": "optical response and colour of a metal", "method": {"name": "r²SCAN", "program": "dft", "known_error": "In our tests on 21 metals, its reflectance near 633 nm missed the measured one by 4 percentage points in the median, but by 19 to 28 in copper, TiN and AuAl₂, and in an earlier test by 38 in VN."}, "notes": ["The spectrum is that of independent particles, without local fields or spin–orbit coupling. The free electrons' damping isn't calculated, but taken as 0.1 eV. The transitions between bands are smeared by 0.1 eV, and their lifetimes, which would smooth peaks and dips, are left out.", "A reflectance is a flat surface's at normal incidence, and the colour is that of its mirror reflection in daylight. They and ε are means over polarisations. The film is free-standing and has that mean ε, and the sunlight is AM1.5G. The sphere is far smaller than the wavelength, and a value for a range is a mean over photon energy.", "r²SCAN puts the filled d bands of Au too high, so any transitions from them begin too low, in a true metal by some tenths of an eV.", "The lowest plasmon is taken as the first energy at which ε₁ rises through zero with an ε₂ under 2, or under 5 if that zero is sharp."], "values": {"unscreened_plasma_energy_of_free_electrons_eV": 5.09, "lowest_plasmon_eV": null, "interband_onset_eV": null, "reflectance_percent": {"450 nm": 53, "550 nm": 51, "633 nm": 56, "650 nm": 56}, "permittivity_at_633_nm": {"ε1": -2.7, "ε2": 19}, "interband_ε2": {"0.5 eV": 17, "0.75 eV": 41, "1 eV": 33, "1.25 eV": 24, "1.5 eV": 27, "2 eV": 18, "3 eV": 12, "5 eV": 7.2}, "plasmonic_quality_−ε1/ε2_at_633_nm": 0.15, "colour_CIELAB": {"L*": 78, "a*": 3, "b*": 0, "C*": 3}, "sunlight_absorbed_by_an_opaque_piece_percent": 41, "daylight_through_a_10_nm_film_percent": 26, "absorption_of_a_small_sphere_in_water_um2_per_um3": {"400 to 700 nm": 17, "700 to 1350 nm": 5.4}, "mean_interband_ε2_from_800_to_2500_nm": 30}, "structure": {"cell": {"a": 6.413}, "sites": [["Rh", "4a", 0, 0, 0], ["Pt", "4b", 0.5, 0.5, 0.5], ["Au", "4c", 0.25, 0.25, 0.25], ["In", "4d", 0.75, 0.75, 0.75]], "relaxed_in": "r²SCAN", "starting_structure": "a calculated one from the Alexandria database"}, "ground_state": {"method": "r²SCAN", "program": "dft", "energy_above_hull_meV_per_atom": 74, "magnetic_order": "none"}, "notes_on_the_results": {"notes": ["The mean ε₁ first rises through zero at 1.36 eV, but with an ε₂ of 25 that is too damped to count as a plasmon. The mean ε has no plasmon up to 24 eV.", "Up to 8 eV, the mean ε₂ of the transitions between bands has local peaks of 42 at 0.8 eV and 8.8 at 6.3 eV. It is already over 1 at 0.3 eV, the lowest energy that is looked at, so no onset is given.", "Between 0.5 and 5 eV, a small sphere of it in water absorbs with its most prominent peak at 4.00 eV, where its cross-section for each volume is 52 μm² per μm³ and ε is −0.10 + 6.5i. The sphere's plasmon needs ε₁ near −3.5 and a small ε₂."]}, "run_times": {"this_property": ["r²SCAN single point with independent-particle optics (4 atoms, 1,024 k-points, 66 bands, k·p interpolation between the k-points): 53 s on 4 vCPUs (Intel Xeon)."]}}